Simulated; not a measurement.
{"formula": "SrTiO3", "space_group": "R-3", "property": "band gap under pressure", "method": {"name": "r²SCAN, from cells of slightly less and more volume with the shape and atoms relaxed, at 0 K", "program": "dft", "known_error": "In our tests of r²SCAN on nine mostly stiff crystals without moments, the gap's dE/d ln V was on average 1.0 eV from the measured one and its dE/dP 7 meV per GPa, though a soft crystal's error per GPa can be many times that."}, "notes": ["The remaining notes are on the crystal's structure and ground state.", "In a wide-gap oxide of Ti, V, Nb, Ta, Mo or W, the gap in r²SCAN is typically 0 to 15% below the measured edge of absorption, by our tests."], "caution": "The crystal's structure or ground state is in some doubt; see the notes after the results.", "structure": {"cell": {"a": 5.378, "c": 15.838}, "sites": [["Sr", "6c", 0, 0, 0.131], ["Ti", "6c", 0, 0, 0.3468], ["O", "18f", 0.007, 0.4199, 0.9276]], "relaxed_in": "r²SCAN", "starting_structure": "a calculated one from the Open Quantum Materials Database"}, "values": {"gap_slope_with_pressure_meV_per_GPa": 16.2, "gap_slope_with_log_volume_eV": -2.05, "least_direct_gap_slope_with_log_volume_eV": -1.94, "hydrostatic_bulk_modulus_GPa": 127}, "measured": ["Measured on SrTiO3 (cubic, Pm-3m): bulk modulus 183 GPa (polycrystal, 293 K, isotropic average from single-crystal data).", "Measured on SrTiO3 (cubic perovskite, Pm-3m): bulk modulus 173.3 GPa.", "Measured on SrTiO3 (Pm-3m): bulk modulus 174.1 GPa (adiabatic)."], "ground_state": {"method": "r²SCAN", "program": "dft", "energy_above_hull_meV_per_atom": 126, "band_gap_eV": 4.13, "magnetic_order": "none"}, "notes_on_the_results": {"notes": ["With 2% less and more volume (steps of 0.02 in ln V), and the shape and atoms relaxed, the pressure changes by +2.63 and −2.44 GPa, which is a bulk modulus of 127 GPa. Each 1% of volume changes a by 0.26% and c by 0.48%.", "The r²SCAN gap changes by +43 meV when squeezed and by −39 meV when stretched, so dE/d ln V is −2.05 eV and dE/dP is 16.2 meV per GPa.", "The least direct gap changes by +41 meV when squeezed and by −36 meV when stretched, so its dE/d ln V is −1.94 eV and its dE/dP is 15.3 meV per GPa.", "The remaining notes are on the crystal's structure and ground state.", "The crystal lies 126 meV per atom above another structure of this formula, one from the Materials Project in space group I4/mcm."]}, "run_times": {"this_property": ["r²SCAN relaxation in a fixed cell, 5 runs (10 atoms, 320 k-points): from 5 s (1 step) to 18 s (5 steps) on 16 vCPUs, summing to 47 s.", "r²SCAN single point with band energies, 3 runs (10 atoms, 81 k-points): from 5 s to 15 s (both of those: bands at 52 k-points) on 4 vCPUs, summing to 26 s.", "Together these used 14 vCPU-minutes."]}}